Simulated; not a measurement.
{"formula": "YNp2O6", "space_group": "P-1", "property": "magnetic ground state among collinear orders", "method": {"name": "r²SCAN+U (U = 1 eV on Np)", "program": "dft", "known_error": "Our tests don't give its error for the magnetic order of a compound of Np or Pu, and it can choose the wrong order, or give one to a crystal that really has none."}, "notes": ["The moments are spins alone, and a site's is that within a sphere whose radius is about 0.4 of its atom's shortest bond.", "A label such as Np2 counts that element's sites, in the structure's order.", "The values with spin–orbit coupling rest on a further run, with no atom moved and the spins started along c. All the others leave it out. A small change in an actinide's spin doesn't show that the coupling matters little.", "The moments on neptunium are the spins alone, without the orbital moment, which opposes the spin and is usually as large or larger. The real moments on neptunium, and their order, may be quite different, or they may vanish.", "With spin–orbit coupling a gap in r²SCAN+U is usually too narrow, so it needn't be nearer the real one than the gap without.", "With a U, an order of the f orbitals can distort a crystal far more than it really does."], "caution": "Some of these results are doubtful; see the notes after them.", "structure": {"cell": {"a": 3.87, "b": 6.711, "c": 9.018, "alpha": 90.31, "beta": 90.72, "gamma": 91.06}, "sites": [["Y", "1a", 0, 0, 0], ["Y", "1e", 0.5, 0.5, 0], ["Np", "2i", 0.0043, 0.3313, 0.6684], ["Np", "2i", 0.4952, 0.8354, 0.6711], ["O", "2i", 0.0148, 0.0009, 0.7414], ["O", "2i", 0.0147, 0.6611, 0.1011], ["O", "2i", 0.0216, 0.3334, 0.4282], ["O", "2i", 0.478, 0.498, 0.7335], ["O", "2i", 0.4804, 0.8328, 0.4103], ["O", "2i", 0.4911, 0.1737, 0.0857]], "relaxed_in": "r²SCAN+U (U = 1 eV on Np)", "starting_structure": "a calculated one from the Alexandria database"}, "values": {"magnetic_order": "ferromagnetic", "kind_of_order_is_decided_in_this_method": true, "net_moment_μB_per_formula_unit": 5.0, "magnetisation_T": 0.5, "site_moments_μB": {"Np2": 2.53, "Np1": 1.88, "O4": -0.05, "O2": -0.08, "O5": -0.04, "O3": -0.07}, "with_spin_orbit": {"sizes_of_spin_moments_μB": {"Np": {"from": 1.77, "to": 2.41}}, "net_spin_moment_μB_per_formula_unit": 4.78}, "without_it_on_the_same_k_points": {"sizes_of_spin_moments_μB": {"Np": {"from": 1.88, "to": 2.53}}, "net_spin_moment_μB_per_formula_unit": 5.0}, "list_of_orders_from_another_structure_or_filling": [{"order": "parallel spins", "energy_meV_per_magnetic_atom": 0}, {"order": "spins opposed in none of the Np–Np pairs at 3.80 Å, none at 5.44 Å and all at 6.38 Å", "energy_meV_per_magnetic_atom": 2.0}, {"order": "spins opposed in 1/6 of the Np–Np pairs at 3.80 Å, half at 5.44 Å and 1/6 at 6.38 Å", "energy_meV_per_magnetic_atom": 6.9}, {"order": "spins opposed in 1/3 of the Np–Np pairs at 3.80 Å, none at 5.44 Å and 1/3 at 6.38 Å", "energy_meV_per_magnetic_atom": 7.2}, {"order": "spins opposed in all of the Np–Np pairs at 3.80 Å, all at 5.44 Å and none at 6.38 Å", "energy_meV_per_magnetic_atom": 81}]}, "ground_state": {"method": "r²SCAN+U", "program": "dft", "energy_above_hull_meV_per_atom": 19}, "notes_on_the_results": {"notes": ["By their coarse meshes of k-points, the list's energies can be several meV off.", "The runs in the list of orders had another structure, spin state or filling of the orbitals than the ground state, so their energies don't measure the coupling of its spins.", "The crystal's relaxation began in space group P-3m1 with 9 atoms in the primitive cell, and didn't keep that symmetry.", "This is the lowest state found from 15 collinear starts. The list's distances and energies, per Np, are from rougher runs with fewer k-points, on the structure to which parallel spins first relaxed. With the two compared states relaxed and with the full k-points, the best other state (spins opposed in 1/6 of the pairs at 3.80 Å, half at 5.44 Å and 1/6 at 6.38 Å) lies 4.3 meV per Np higher. The list leaves out further states, from +11.1 up. In the list, the states at 0, +2.0 and +81 are metals.", "Parallel spins gain 68 meV per Np by a distortion that changes the crystal's symmetry, to which an opposed order led. Much of that gain may come from another filling of the f orbitals, and not from the atoms' moves.", "Another order, which lay 2.0 meV per Np above parallel spins in the rougher runs, has no final run on this state's structure. So their lead may be smaller.", "The electrons with a U may settle in several states, and this is the lowest that a search found in this cell. The orbitals with a U have less symmetry than the starting structure, and the atoms were free to follow."]}}